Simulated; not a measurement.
{"formula": "Y5Sn4", "space_group": "Pnma", "property": "orbital make-up of the electronic states", "method": {"name": "r²SCAN, with Löwdin's projections of the states", "program": "our DFT code", "known_error": "In our tests on 61 crystals, our DFT code and VASP agreed within 0.05 eV on a centre and 1 point on a share nine times in ten, but another choice of orbitals often changes a share by 10 to 60% of itself, and typically moves a centre by 0.1 eV, or by 0.3 for an early metal's d and 0.7 for a metal's p."}, "notes": ["Our DFT code projects the states on free atoms' orbitals, made orthogonal by Löwdin's method, and our own script averages over energy, so counts and shares are approximate.", "A shell's centre is the mean energy of the middle 80% of its filled states, over all its element's atoms, and its marks are the means around their 10% and 90% points. Its count includes its share of the bonds, so a formally empty shell has one too.", "Energies are from the Fermi level, and states are counted down to −17 eV. A shell may have gaps between its marks, so its centre is a mean and needn't be a level. Weight in a distant band can pull a mark far out, and the centre too.", "Densities of states are of both spins, and are converged to about 5%, except beside narrow peaks and in dips. Those at the Fermi level are averaged over about 0.1 eV, so beside a steep edge they take in its tail.", "The rest of the states lies in shells that aren't named, such as most elements' outer s, or in no orbital, as between the atoms. Most metals' empty p shells aren't projected on, so their neighbours' counts and shares take in part of that weight.", "The d shell of Y is wide enough to take in part of the neighbours' states, so its weight in the filled states and at the Fermi level can be too high.", "These states are calculated without spin–orbit coupling, which would split Sn 5p."], "structure": {"cell": {"a": 8.094, "b": 15.51, "c": 8.15}, "sites": [["Y", "4c", 0.2141, 0.25, 0.0032], ["Y", "8d", 0.0371, 0.1011, 0.6761], ["Y", "8d", 0.1185, 0.6194, 0.84], ["Sn", "4c", 0.0802, 0.25, 0.3788], ["Sn", "4c", 0.3447, 0.25, 0.6444], ["Sn", "8d", 0.2212, 0.0435, 0.0304]], "relaxed_in": "r²SCAN", "starting_structure": "a calculated one from the Materials Project"}, "values": {"filled_shells": {"Y 4d": {"electrons_per_atom": 2.0, "centre_eV": -1.82, "lower_mark_eV": -5.9, "upper_mark_eV": -0.3}, "Sn 5s": {"electrons_per_atom": 1.4, "centre_eV": -7.25, "lower_mark_eV": -8.4, "upper_mark_eV": -5.5}, "Sn 5p": {"electrons_per_atom": 3.2, "centre_eV": -1.91, "lower_mark_eV": -3.6, "upper_mark_eV": -0.6}}, "states_at_the_fermi_level_per_eV_per_atom": 0.47, "mean_states_per_eV_per_atom_in_ranges_from_the_fermi_level": {"−1.5 to 0 eV": 0.75, "−0.3 to 0 eV": 0.61, "0 to 0.3 eV": 0.29, "0 to 1.5 eV": 0.56}, "shares_at_the_fermi_level_percent": {"Y 4d": 65, "Sn 5p": 29, "Sn 5s": 2, "the rest": 5}, "states_at_the_fermi_level_per_eV_per_atom_of_its_element": {"Y 4d": 0.55, "Sn 5s": 0.019, "Sn 5p": 0.3}}, "ground_state": {"method": "r²SCAN", "program": "our DFT code", "energy_above_hull_meV_per_atom": 0, "magnetic_order": "none"}, "notes_on_the_results": {"notes": ["Within 1.5 eV of the Fermi level the density of states, per eV and atom and averaged over about 0.1 eV, is highest (1.28) at −1.30 eV. It stays above half of that from −2.23 to −1.02 eV, which reaches beyond those 1.5 eV. Within 1.5 eV of the Fermi level it is lowest (0.25) at +0.20 eV."]}, "run_times": {"this_property": ["Our DFT code, r²SCAN single point with density of states (36 atoms, 75 k-points, 320-point k-mesh for the density of states): 4.1 min on 16 vCPUs (AMD EPYC)."]}}